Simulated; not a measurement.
{"material": "amorphous SiO₂/largely crystalline HfO₂ with an oxide layer of Zr, at 10.9×10¹⁴ cations/cm²", "family": "thinner and thicker dipole layers between amorphous silica and largely crystalline hafnia", "design": {"dopant": "Zr", "codopant": null, "share": 50, "cations": 12}, "added_cations_1e14_per_cm2": {"Zr": 10.88}, "method": "Learned potentials made this structure. NEP89 quenched the two films, and PET-MAD relaxed them, and then, with every mass set to 25 u, melted the middle of the stack at 5000 K, held it at 3200 K for 4.5 ps, cooled it to 1400 K in 9 ps and then to 100 K, and relaxed it. r²SCAN at 500 eV (PAW, Γ point, dipole correction) then relaxed it for up to 12 steps, towards 0.12 eV/Å. Atoms tagged 0 stayed where the potentials put them, and those tagged 2 moved as one body. The undoped stacks' and crystalline oxides' values were calculated beforehand in the DFT code, with the same PAW files. A threshold shift is the vacuum step of a blank, which is the same stack with a layer of HfO₂, less this stack's. The blank's layer has as many cations as this one. What HSE06 adds to the blank is taken from a blank with eight. No cell was tested for whether bonds still join the silica to the hafnia.", "check_against_measurements": "At this dose the method failed its check. With La, Al and Y, mean shifts from the blank were 0.37 V off, where predicting no shift gives 0.29, though the three came out in the measured order. From the stack with no layer, which wasn't the check's zero, they were 0.20 V off. The measured values were interpolated or scaled from other doses, and the other elements and quantities are unchecked at this one. No measured shift was compared for Zr.", "limits": "There is no silicon channel, gate metal or fixed charge, and the layer was put at the interface by hand. The potentials have no explicit long-range electrostatics. PET-MAD's energies favour large dipoles more than r²SCAN's do, so it probably exaggerates differences between layers. The slab's free faces can set its gap. The melt's height is fixed by an assumed volume for each oxide, which the added thickness mostly repeats.", "note": "This is one small glass. Its step scatters from glass to glass by 0.6 to 1.2 V, depending on the layer, so only the mean of many is a prediction. A state's shares are as the DFT code divides it among the atoms, and another division would give other shares.", "zero_of_the_shifts": "The blank only adds HfO₂ to HfO₂, which should shift nothing, yet its vacuum step lies 0.41 ± 0.05 V from that of the stack with no layer, for an unknown cause. So the zero of these shifts is unsure by about that much, and those from the blank were mostly more negative than the measured ones. This layer's mean shift is negative from the blank and positive from the stack with no layer, so the calculation doesn't show which way it moves a threshold.", "threshold_shift_of_all_cells_V": {"mean": -0.118, "standard_error": 0.066, "cells": 128, "mean_from_the_stack_with_no_layer": 0.292}, "r2SCAN": {"vacuum_step_hafnia_less_silica_eV": -1.165, "slab_gap_eV": 4.025, "highest_filled_state_shares": {"O": 0.95, "Si": 0.0, "Hf": 0.05, "Zr": 0.0}, "lowest_empty_state_shares": {"O": 0.44, "Si": 0.0, "Hf": 0.33, "Zr": 0.23}, "threshold_shift_V": -0.578, "largest_force_left_eV_per_angstrom": 0.054, "dopants": {"Zr": {"effective_coordination_number": 5.45, "oxygen_bond_angstrom": 2.096, "share_of_its_oxygens_on_Si": 0.28, "share_of_its_oxygens_on_Hf": 0.56}}, "Si_O_Si_bridges": 42, "oxygens_on_one_Si": 12, "O_O_bonds": 0}, "structure_from_the_learned_potentials": {"cell_angstrom": [10.5, 10.5, 30.0], "elements": "O O O O Si O O Si Si Si O O Si O O O O Si Si O O O O O Si Si O Si O O O O O Si Si Si O Si Si Si Si O O O O O O Si O O O O O O O O O O Si Si Si O O Si O O Si O O O Si O O O O O Hf O O Hf O O O O Hf O O O O O O O Hf O Hf O Hf O O Hf O O Hf Hf Hf Hf O Hf Hf O O Hf O O Hf O O O O O O Hf Hf O Hf O O O O O Hf Hf Hf O O Hf O Hf O O Hf O O O Zr Zr O O Zr O O O Zr Zr O O Zr O Zr O Zr O O O O O O Zr Zr O Zr O Zr O O O O O O O", "tags": "101101000001100010010001011001010111111110001101100101011110111010010001211112222122122111112211122211121112211212122121211121121212222212211222111111111111111111111111111111111111", "positions_angstrom": [[2.079, 6.047, 10.442], [8.428, 9.501, 7.248], [1.188, 2.532, 9.493], [8.185, 9.097, 12.085], [6.46, 1.243, 5.772], [5.832, 8.299, 11.241], [7.334, 5.438, 5.489], [0.918, 10.482, 6.286], [5.293, 10.36, 8.017], [8.407, 6.592, 5.947], [3.147, 2.494, 5.855], [8.992, 4.659, 12.334], [4.238, 5.061, 13.945], [2.041, 4.934, 5.825], [6.105, 4.55, 7.738], [6.341, 0.931, 7.364], [5.089, 10.329, 9.667], [0.314, 2.493, 8.099], [7.405, 8.448, 7.944], [2.021, 9.743, 9.738], [0.814, 1.424, 7.008], [8.409, 8.034, 5.117], [5.873, 8.886, 7.555], [4.62, 5.311, 9.877], [0.693, 5.272, 6.693], [5.148, 9.763, 11.194], [6.095, 0.188, 14.919], [3.574, 0.929, 5.9], [9.287, 2.164, 8.492], [5.434, 2.796, 9.502], [3.861, 0.274, 7.376], [3.609, 9.523, 11.893], [2.281, 0.068, 5.388], [0.59, 9.346, 9.062], [0.46, 8.442, 13.368], [7.453, 8.123, 11.027], [5.712, 0.119, 12.458], [0.765, 6.349, 9.499], [9.11, 1.246, 9.843], [8.647, 5.182, 10.841], [2.14, 10.026, 11.303], [7.872, 6.982, 7.439], [10.147, 10.115, 5.337], [5.003, 0.852, 5.102], [4.43, 6.395, 14.895], [0.224, 7.872, 9.604], [0.218, 3.897, 7.358], [6.785, 2.736, 10.406], [1.92, 8.086, 14.01], [9.927, 5.966, 5.922], [1.153, 6.205, 7.92], [3.905, 5.572, 12.421], [7.592, 0.254, 5.111], [0.94, 9.268, 12.035], [3.555, 4.084, 7.866], [7.5, 1.301, 10.068], [3.056, 3.592, 10.873], [10.017, 5.41, 9.972], [1.786, 2.606, 11.022], [6.264, 4.364, 6.107], [3.387, 5.182, 10.932], [9.924, 10.367, 9.543], [7.832, 6.56, 11.078], [4.898, 4.13, 8.779], [9.707, 1.875, 11.208], [6.743, 2.852, 5.657], [3.355, 4.049, 6.24], [2.226, 1.119, 11.531], [0.94, 9.397, 7.49], [4.732, 4.597, 5.551], [8.635, 9.6, 5.639], [7.674, 8.615, 9.507], [4.536, 9.623, 23.083], [5.784, 1.588, 20.585], [4.422, 8.772, 15.581], [10.44, 2.338, 19.857], [2.824, 4.352, 17.675], [7.305, 0.876, 24.842], [2.007, 9.621, 22.877], [0.765, 2.623, 24.465], [7.305, 7.879, 24.854], [9.291, 3.605, 17.507], [7.305, 4.372, 24.849], [4.862, 4.377, 24.891], [1.7, 0.319, 16.966], [4.862, 7.871, 24.894], [4.54, 2.625, 23.078], [3.082, 4.312, 21.323], [7.506, 10.298, 18.953], [8.497, 4.232, 21.238], [9.047, 6.308, 18.855], [4.165, 1.781, 13.89], [6.01, 2.624, 24.471], [9.784, 9.622, 23.086], [6.718, 0.308, 16.919], [2.882, 2.85, 19.173], [6.714, 3.394, 20.935], [4.863, 0.875, 24.894], [7.256, 6.132, 22.893], [6.009, 9.623, 24.475], [9.645, 8.82, 18.535], [3.486, 7.651, 21.206], [4.164, 1.203, 19.368], [0.76, 6.124, 24.467], [1.698, 2.806, 20.859], [2.396, 9.438, 20.556], [6.833, 8.77, 17.034], [3.422, 7.873, 23.362], [6.004, 6.124, 24.475], [9.225, 4.013, 14.759], [3.508, 5.823, 19.186], [8.669, 7.875, 23.376], [1.41, 7.745, 19.745], [7.255, 9.625, 22.889], [5.128, 6.654, 20.026], [4.539, 6.125, 23.075], [10.117, 4.377, 24.896], [8.397, 0.69, 21.189], [2.058, 7.876, 24.841], [6.832, 8.099, 20.433], [9.785, 6.127, 23.081], [2.009, 5.949, 20.64], [6.598, 10.159, 20.81], [2.94, 0.99, 21.19], [3.425, 4.374, 23.359], [7.464, 7.86, 14.502], [2.57, 10.499, 18.714], [2.012, 2.626, 22.877], [7.272, 5.656, 15.956], [2.058, 4.37, 24.834], [2.741, 7.618, 15.671], [3.427, 0.874, 23.36], [8.673, 4.375, 23.374], [10.118, 0.875, 24.894], [9.788, 2.627, 23.082], [0.764, 9.621, 24.466], [6.148, 6.608, 18.252], [8.675, 0.874, 23.371], [2.058, 0.871, 24.83], [7.334, 3.547, 19.053], [7.818, 7.967, 18.678], [2.009, 6.13, 22.881], [10.116, 7.872, 24.898], [7.26, 2.629, 22.888], [6.179, 2.277, 13.806], [9.686, 2.86, 12.969], [9.963, 6.74, 16.148], [1.163, 3.155, 12.451], [6.702, 4.162, 17.241], [0.26, 1.967, 14.627], [0.982, 5.208, 18.754], [8.182, 1.528, 13.648], [9.288, 2.26, 16.072], [8.148, 9.908, 13.946], [6.392, 2.813, 11.955], [10.135, 7.06, 13.269], [0.373, 7.14, 17.949], [4.661, 9.8, 20.096], [6.12, 7.312, 15.832], [5.572, 4.169, 14.139], [4.259, 10.24, 14.09], [7.072, 2.494, 16.128], [0.55, 10.174, 20.582], [2.204, 2.58, 16.557], [10.446, 0.965, 17.511], [0.57, 4.537, 21.04], [1.568, 8.751, 16.881], [2.25, 2.436, 14.532], [9.003, 6.052, 14.636], [10.051, 9.503, 14.199], [9.67, 0.396, 19.509], [2.53, 0.31, 15.071], [9.595, 4.294, 19.462], [2.93, 4.3, 14.506], [4.752, 4.214, 17.26], [8.484, 0.321, 15.997], [2.174, 6.068, 16.732], [7.739, 4.039, 10.111], [5.688, 5.019, 20.811], [5.068, 1.127, 17.64]]}, "structure_after_r2SCAN": {"cell_angstrom": [10.5, 10.5, 30.0], "elements": "O O O O Si O O Si Si Si O O Si O O O O Si Si O O O O O Si Si O Si O O O O O Si Si Si O Si Si Si Si O O O O O O Si O O O O O O O O O O Si Si Si O O Si O O Si O O O Si O O O O O Hf O O Hf O O O O Hf O O O O O O O Hf O Hf O Hf O O Hf O O Hf Hf Hf Hf O Hf Hf O O Hf O O Hf O O O O O O Hf Hf O Hf O O O O O Hf Hf Hf O O Hf O Hf O O Hf O O O Zr Zr O O Zr O O O Zr Zr O O Zr O Zr O Zr O O O O O O Zr Zr O Zr O Zr O O O O O O O", "tags": "101101000001100010010001011001010111111110001101100101011110111010010001211112222122122111112211122211121112211212122121211121121212222212211222111111111111111111111111111111111111", "positions_angstrom": [[2.051, 6.011, 10.434], [8.428, 9.501, 7.248], [1.188, 2.51, 9.485], [8.133, 9.084, 12.059], [6.46, 1.243, 5.772], [5.775, 8.324, 11.242], [7.334, 5.438, 5.489], [0.918, 10.482, 6.286], [5.293, 10.36, 8.017], [8.407, 6.592, 5.947], [3.147, 2.494, 5.855], [8.95, 4.67, 12.267], [4.159, 4.913, 13.889], [2.041, 4.934, 5.825], [6.105, 4.55, 7.738], [6.341, 0.931, 7.364], [5.037, 10.335, 9.635], [0.314, 2.493, 8.099], [7.405, 8.448, 7.944], [1.959, 9.857, 9.741], [0.814, 1.424, 7.008], [8.409, 8.034, 5.117], [5.873, 8.886, 7.555], [4.596, 5.313, 9.863], [0.693, 5.272, 6.693], [5.08, 9.78, 11.146], [6.04, -0.021, 14.751], [3.574, 0.929, 5.9], [9.287, 2.164, 8.492], [5.412, 2.81, 9.54], [3.861, 0.274, 7.376], [3.539, 9.488, 11.842], [2.281, 0.068, 5.388], [0.57, 9.356, 9.051], [0.368, 8.332, 13.263], [7.393, 8.117, 11.012], [5.584, 0.235, 12.336], [0.755, 6.35, 9.492], [9.055, 1.188, 9.779], [8.608, 5.2, 10.778], [2.068, 10.052, 11.318], [7.872, 6.982, 7.439], [10.147, 10.115, 5.337], [5.003, 0.852, 5.102], [4.307, 6.234, 14.852], [0.264, 7.882, 9.614], [0.218, 3.897, 7.358], [6.814, 2.736, 10.366], [1.822, 7.827, 13.801], [9.927, 5.966, 5.922], [1.153, 6.205, 7.92], [3.888, 5.525, 12.394], [7.592, 0.254, 5.111], [0.855, 9.305, 12.027], [3.555, 4.084, 7.866], [7.448, 1.277, 9.97], [3.042, 3.56, 10.883], [9.979, 5.443, 9.926], [1.743, 2.613, 11.014], [6.264, 4.364, 6.107], [3.363, 5.157, 10.912], [9.846, 10.311, 9.479], [7.731, 6.541, 11.028], [4.898, 4.13, 8.779], [9.65, 1.784, 11.147], [6.743, 2.852, 5.657], [3.355, 4.049, 6.24], [2.178, 1.143, 11.623], [0.94, 9.397, 7.49], [4.732, 4.597, 5.551], [8.635, 9.6, 5.639], [7.646, 8.622, 9.504], [4.289, 9.494, 22.807], [5.548, 1.458, 20.32], [4.274, 8.653, 15.428], [10.216, 2.201, 19.611], [2.634, 4.198, 17.41], [7.058, 0.747, 24.567], [1.76, 9.492, 22.601], [0.518, 2.494, 24.189], [7.057, 7.75, 24.579], [9.06, 3.427, 17.303], [7.057, 4.242, 24.573], [4.614, 4.248, 24.616], [1.503, 0.155, 16.699], [4.614, 7.742, 24.618], [4.293, 2.496, 22.802], [2.851, 4.18, 21.044], [7.297, 10.201, 18.729], [8.252, 4.097, 20.96], [8.838, 6.168, 18.599], [4.12, 1.672, 13.927], [5.763, 2.494, 24.196], [9.536, 9.493, 22.81], [6.535, 0.186, 16.775], [2.672, 2.715, 18.916], [6.469, 3.279, 20.651], [4.616, 0.746, 24.618], [7.009, 6.002, 22.618], [5.761, 9.494, 24.199], [9.441, 8.69, 18.274], [3.274, 7.51, 20.93], [3.938, 1.069, 19.107], [0.512, 5.994, 24.192], [1.474, 2.66, 20.589], [2.181, 9.292, 20.275], [6.71, 8.658, 16.826], [3.174, 7.744, 23.087], [5.757, 5.995, 24.199], [8.967, 3.851, 14.606], [3.295, 5.687, 18.915], [8.422, 7.746, 23.1], [1.203, 7.606, 19.468], [7.007, 9.496, 22.614], [4.89, 6.548, 19.747], [4.292, 5.996, 22.799], [9.87, 4.248, 24.62], [8.176, 0.556, 20.936], [1.811, 7.747, 24.565], [6.626, 7.975, 20.187], [9.538, 5.998, 22.806], [1.78, 5.804, 20.367], [6.368, 10.031, 20.563], [2.71, 0.858, 20.914], [3.178, 4.245, 23.084], [7.361, 7.702, 14.346], [2.373, 10.342, 18.441], [1.764, 2.497, 22.601], [7.14, 5.536, 15.766], [1.811, 4.241, 24.558], [2.608, 7.467, 15.494], [3.179, 0.744, 23.084], [8.425, 4.246, 23.099], [9.871, 0.746, 24.618], [9.54, 2.498, 22.806], [0.516, 9.492, 24.191], [5.918, 6.524, 17.964], [8.428, 0.745, 23.096], [1.811, 0.742, 24.555], [7.052, 3.394, 18.772], [7.646, 7.821, 18.463], [1.761, 6.001, 22.605], [9.868, 7.742, 24.623], [7.013, 2.5, 22.612], [6.133, 2.104, 13.72], [9.541, 2.787, 12.871], [9.811, 6.56, 15.877], [1.03, 3.193, 12.37], [6.502, 4.005, 16.944], [0.144, 1.871, 14.463], [0.763, 5.066, 18.493], [8.155, 1.352, 13.641], [9.13, 2.088, 15.873], [8.131, 9.733, 13.978], [6.599, 2.82, 11.948], [9.971, 7.022, 13.042], [0.188, 6.994, 17.668], [4.445, 9.66, 19.831], [5.98, 7.177, 15.698], [5.481, 4.013, 14.073], [4.167, 10.134, 13.986], [6.879, 2.282, 15.918], [0.339, 10.034, 20.311], [2.049, 2.394, 16.336], [10.306, 0.85, 17.3], [0.343, 4.396, 20.774], [1.381, 8.591, 16.64], [2.147, 2.301, 14.324], [8.816, 5.925, 14.362], [10.046, 9.343, 14.238], [9.461, 0.268, 19.252], [2.364, 0.143, 14.81], [9.381, 4.16, 19.209], [2.823, 4.166, 14.398], [4.558, 4.07, 17.018], [8.353, 0.148, 15.942], [1.98, 5.931, 16.517], [7.748, 4.04, 10.017], [5.454, 4.909, 20.525], [4.818, 0.962, 17.368]]}, "run_times": ["melt and quench of 2 cells with the learned potential PET-MAD, 64 runs (180 atoms): 3,702 to 5,894 s each on 4 vCPUs (AMD EPYC, Intel Xeon).", "r²SCAN relaxation, 128 runs (180 atoms): 91 to 1,520 s each on 16 vCPUs (AMD EPYC, Intel Xeon).", "HSE06 single point, 4 runs (180 atoms): 464 to 622 s each on 16 vCPUs (AMD EPYC)."]}